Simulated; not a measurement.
{"formula": "Ca3IrSn3", "space_group": "C2/m", "property": "orbital make-up of the electronic states", "method": {"name": "r²SCAN, with Löwdin's projections of the states", "program": "our DFT code", "known_error": "In our tests on 61 crystals, our DFT code and VASP agreed within 0.05 eV on a centre and 1 point on a share nine times in ten, but another choice of orbitals often changes a share by 10 to 60% of itself, and typically moves a centre by 0.1 eV, or by 0.3 for an early metal's d and 0.7 for a metal's p."}, "notes": ["Our DFT code projects the states on free atoms' orbitals, made orthogonal by Löwdin's method, and our own script averages over energy, so counts and shares are approximate.", "A shell's centre is the mean energy of the middle 80% of its filled states, over all its element's atoms, and its marks are the means around their 10% and 90% points. Its count includes its share of the bonds, so a formally empty shell has one too.", "Energies are from the Fermi level, and states are counted down to −12 eV, or −17 for Sn 5s and Sn 5p. A shell may have gaps between its marks, so its centre is a mean and needn't be a level. Weight in a distant band can pull a mark far out, and the centre too.", "Densities of states are of both spins, and are converged to about 5%, except beside narrow peaks and in dips. Those at the Fermi level are averaged over about 0.1 eV, so beside a steep edge they take in its tail.", "The rest of the states lies in shells that aren't named, such as most elements' outer s, or in no orbital, as between the atoms. Most metals' empty p shells aren't projected on, so their neighbours' counts and shares take in part of that weight.", "The empty d shell of Ca is projected on for the shares, and not for the counts.", "The d shell of Ca is wide enough to take in part of the neighbours' states, so its weight at the Fermi level can be too high.", "These states are calculated without spin–orbit coupling, which would split Ir 5d and Sn 5p."], "values": {"filled_shells": {"Ir 5d": {"electrons_per_atom": 8.4, "centre_eV": -2.24, "lower_mark_eV": -3.7, "upper_mark_eV": -0.9}, "Sn 5s": {"electrons_per_atom": 1.6, "centre_eV": -7.41, "lower_mark_eV": -9.1, "upper_mark_eV": -3.6}, "Sn 5p": {"electrons_per_atom": 3.4, "centre_eV": -2.28, "lower_mark_eV": -5.0, "upper_mark_eV": -0.6}}, "states_at_the_fermi_level_per_eV_per_atom": 0.47, "mean_states_per_eV_per_atom_in_ranges_from_the_fermi_level": {"−1.5 to 0 eV": 0.59, "−0.3 to 0 eV": 0.42, "0 to 0.3 eV": 0.37, "0 to 1.5 eV": 0.45}, "shares_at_the_fermi_level_percent": {"Sn 5p": 38, "Ca 3d": 28, "Ir 5d": 21, "Sn 5s": 2, "the rest": 10}, "states_at_the_fermi_level_per_eV_per_atom_of_its_element": {"Ca 3d": 0.31, "Ir 5d": 0.67, "Sn 5s": 0.027, "Sn 5p": 0.42}}, "structure": {"cell": {"a": 11.262, "b": 4.607, "c": 15.261, "beta": 109.16}, "sites": [["Ca", "4i", 0.0221, 0, 0.3852], ["Ca", "4i", 0.0985, 0, 0.919], ["Ca", "4i", 0.2408, 0, 0.2398], ["Ir", "4i", 0.2576, 0, 0.6113], ["Sn", "4i", 0.3426, 0, 0.4618], ["Sn", "4i", 0.3837, 0, 0.9226], ["Sn", "4i", 0.4661, 0, 0.7599]], "relaxed_in": "r²SCAN", "starting_structure": "a calculated one from the Alexandria database"}, "ground_state": {"method": "r²SCAN", "program": "our DFT code", "energy_above_hull_meV_per_atom": 0, "magnetic_order": "none"}, "notes_on_the_results": {"notes": ["Within 1.5 eV of the Fermi level the density of states, per eV and atom and averaged over about 0.1 eV, is highest (0.83) at +1.00 eV. It stays above half of that from +0.78 to +1.33 eV. Within 1.5 eV of the Fermi level it is lowest (0.24) at +0.30 eV."]}, "run_times": {"this_property": ["Our DFT code, r²SCAN single point with density of states, 2 runs (14 atoms, 9×9×9 k-mesh, 16×16×16 k-mesh for the density of states): 4.2 to 4.6 min each on 16 vCPUs (AMD EPYC).", "Of these, the runs added for the analysis of the shells (methods run: r²SCAN) used 68 vCPU-minutes.", "Of these, the runs added for the analysis of the Fermi level (methods run: r²SCAN) used 73 vCPU-minutes.", "A calculation may also rest on runs that weren't added for it."]}}